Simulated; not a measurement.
{"formula": "V3Co2Pt3", "space_group": "Pmmm", "property": "altermagnetism and spin splitting", "method": {"name": "r²SCAN", "program": "dft", "known_error": "Its classing of a given order agreed with a second analysis for all 137 antiferromagnets in our tests, so it is as sure as the calculated order and structure."}, "notes": ["The values leave out spin–orbit coupling.", "The remaining notes are on the crystal's structure and ground state.", "r²SCAN puts the magnetic metals Cr, Fe and Co too low in energy beside many of their compounds, so one that has been made can seem unstable, most of all where that element is among its competing phases.", "r²SCAN can give a metal moments that are too large, or that the real one lacks, and can choose the wrong order."], "values": {"is_altermagnet": false, "largest_spin_moment_within_a_sphere_μB": 1.52}, "structure": {"cell": {"a": 3.764, "b": 3.772, "c": 7.486}, "sites": [["V", "1a", 0, 0, 0], ["V", "2s", 0.5, 0, 0.2438], ["Co", "2r", 0, 0.5, 0.2496], ["Pt", "1c", 0, 0, 0.5], ["Pt", "1f", 0.5, 0.5, 0], ["Pt", "1h", 0.5, 0.5, 0.5]], "relaxed_in": "r²SCAN", "starting_structure": "a calculated one from the Alexandria database"}, "ground_state": {"method": "r²SCAN", "program": "dft", "energy_above_hull_meV_per_atom": 141, "magnetic_order": "antiferromagnetic"}, "notes_on_the_results": {"notes": ["In the calculated order, spins are opposed in half of the Co–V2 pairs at 2.66 Å and in none of the V2–V2 pairs at 3.65 Å. An element's sites are numbered as they come in the structure. The real crystal's pattern can be another.", "It isn't an altermagnet, since a translation takes one spin's atoms to the other's, which makes the two spins' bands the same at every k-point. None of the orders that were searched is one."]}}